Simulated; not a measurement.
{"formula": "FeNi15Zn4", "space_group": "P4/mmm", "property": "magnetocrystalline anisotropy and orbital moments", "method": {"name": "r²SCAN with spin–orbit coupling, in the projected form, by second variation, summed by tetrahedra", "program": "dft", "known_error": "On 20 ferromagnetic metals in our tests, given their measured structures and orders, it had the measured easy direction for 16 and the anisotropy constant within a factor of two for 10, but another order can reverse its sign. r²SCAN has no unique form for spins that can tilt. On 60 random magnets with small cells, in the DFT code but with smearing, older PAW data and coarser k-meshes, the spin–orbit part in its multicollinear form, which we trust less, differed from the projected form's by a median of 21%, and had the other sign for 6. In the projected form, second variation came within 10% of self-consistent runs for 56 of the 58 of those that had both."}, "notes": ["The anisotropy is for 0 K, and includes the dipolar energy. We haven't tested the orbital moments against measurements.", "An element's sites are numbered as they come in the structure.", "The remaining notes are on the crystal's structure and ground state.", "r²SCAN puts the magnetic metals Cr, Fe and Co too low in energy beside many of their compounds, so one that has been made can seem unstable, most of all where that element is among its competing phases.", "r²SCAN can give a metal moments that are too large, or that the real one lacks, and can choose the wrong order."], "structure": {"cell": {"a": 3.53, "c": 17.62}, "sites": [["Fe", "1a", 0, 0, 0], ["Ni", "1c", 0.5, 0.5, 0], ["Ni", "2e", 0, 0.5, 0.5], ["Ni", "2h", 0.5, 0.5, 0.199], ["Ni", "2h", 0.5, 0.5, 0.3998], ["Ni", "4i", 0, 0.5, 0.0978], ["Ni", "4i", 0, 0.5, 0.2993], ["Zn", "2g", 0, 0, 0.1994], ["Zn", "2g", 0, 0, 0.3996]], "relaxed_in": "r²SCAN", "starting_structure": "a calculated one from the Alexandria database"}, "values": {"anisotropy_constant_MJ_per_m3": -0.21, "anisotropy_energy_meV_per_magnetic_atom": -0.018, "easy_plane_at_right_angles_to": "c", "direction_is_clear_of_the_k_point_error": true, "field_that_turns_it_out_of_the_plane_T": 0.93, "spin_magnetisation_T": 0.57, "orbital_moments_μB": {"spins along c": {"Fe": 0.052, "Ni1": 0.039, "Ni2": 0.032, "Ni3": 0.038, "Ni4": 0.042, "Ni5": 0.039, "Ni6": 0.031}, "spins along a": {"Fe": 0.048, "Ni1": 0.037, "Ni2": 0.037, "Ni3": 0.037, "Ni4": 0.03, "Ni5": 0.04, "Ni6": 0.035}}}, "ground_state": {"method": "r²SCAN", "program": "dft", "energy_above_hull_meV_per_atom": 16, "magnetic_order": "ferromagnetic"}, "notes_on_the_results": {"notes": ["Spin–orbit coupling is added to the collinear state by second variation. In r²SCAN the spin moments within atomic spheres are Fe 3.15, Ni1 0.75, Ni2 0.53, Ni3 0.55, Ni4 0.52, Ni5 0.69, Ni6 0.51, Zn1 −0.04 μB. The magnetic atoms are taken to be those of Fe, Ni1, Ni2, Ni3, Ni4, Ni5 and Ni6.", "The spins lie in the plane at right angles to c. Along c they cost 0.0182 meV per magnetic atom more, so K = −0.213 MJ/m³, to within about 0.050 from the k-points and how they are summed.", "In meV per magnetic atom, the energy along a less that along c is made of −0.0042 from spin–orbit coupling in second variation with smearing, −0.0086 from removing the smearing and −0.0054 from the dipolar fields between the atoms (without a sample's shape). Half the change in each element's spin–orbit energy is Fe +0.0027, Ni −0.0067, Zn −0.0001. That splits what two elements cause together equally between them, and would add up to the first part if second order were exact. The shares leave out what removing the smearing adds, so they are at best a rough guide to which element causes the anisotropy.", "Orbital moments are means over a site's atoms, projected on orthogonalised (Löwdin) atomic orbitals, in second variation, and positive where parallel to the atom's spin.", "As a magnet it has no easy axis, and so no magnetic hardness.", "The dipolar part is summed over the spin density of the run without spin–orbit coupling. It leaves out each atom's field on itself, taking an atom to be all the points that lie nearest to it.", "In its projected form, r²SCAN sees the spin density only along the direction that is being tested, so a tilt of the spins away from that direction has no exchange field.", "The finest k-mesh has 2,904 points. The directions' energies are summed on it by tetrahedra, which have no smearing but converge more slowly with the k-mesh. The density, the spin and orbital moments and the elements' shares have a Gaussian smearing of 0.1 eV. The PAW data and the cutoff, of 561 eV, are the defaults of the DFT code."]}, "run_times": {"this_property": ["r²SCAN single point (20 atoms, 363 k-points, spin-polarised): 30 s on 8 vCPUs (Intel Xeon).", "NumPy and SciPy, dipolar sum over the spin density: 8 s on 8 vCPUs (Intel Xeon).", "r²SCAN single point with force-theorem magnetic anisotropy, continued from the converged state (20 atoms, 363 k-points, 2,904-point k-mesh for the non-self-consistent bands, spin-polarised): 7.2 min on 8 vCPUs (Intel Xeon).", "Together these used 62 vCPU-minutes."]}}